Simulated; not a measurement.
{"formula": "Y4Te3S", "space_group": "R-3m", "property": "electric field gradients and quadrupole couplings", "method": {"name": "r²SCAN+rVV10", "program": "dft", "known_error": "In our tests on 74 crystals, 83 quadrupole couplings of various elements lay typically 10% from the measured ones, and within 25% four times in five, though small ones can be far off."}, "notes": ["The gradients are for atoms at rest. Vzz is the tensor's principal value of largest size. A coupling is the size of eQVzz/h, for the isotope's tabulated quadrupole moment Q (Stone, IAEA, INDC(NDS)-0833, 2021). A site's number counts its element's sites in the structure's order.", "Spin–orbit coupling is left out, which can move the gradients at and beside Te. In our tests it moved some heavy elements' by next to nothing, and Bi's in Bi₂Se₃ by over half."], "caution": "Some of these results are doubtful; see the notes after them.", "structure": {"cell": {"a": 4.187, "c": 42.46}, "sites": [["Y", "6c", 0, 0, 0.1349], ["Y", "6c", 0, 0, 0.3755], ["Te", "3a", 0, 0, 0], ["Te", "6c", 0, 0, 0.2456], ["S", "3b", 0, 0, 0.5]], "relaxed_in": "r²SCAN+rVV10", "starting_structure": "a calculated one from the Alexandria database"}, "values": {"sites": {"Y1": {"Vzz_1e21_V_per_m2": 1.25, "asymmetry": 0.0}, "Y2": {"Vzz_1e21_V_per_m2": -0.6, "asymmetry": 0.0}, "Te1": {"Vzz_1e21_V_per_m2": 4.52, "asymmetry": 0.0}, "Te2": {"Vzz_1e21_V_per_m2": 4.69, "asymmetry": 0.0}, "S": {"Vzz_1e21_V_per_m2": -1.49, "asymmetry": 0.0, "Vzz_axis": "along c", "isotope": "33S", "quadrupole_coupling_size_MHz": 2.51, "highest_NQR_line_MHz": 1.25}}}, "ground_state": {"method": "r²SCAN+rVV10", "program": "dft", "energy_above_hull_meV_per_atom": 55, "magnetic_order": "none"}, "notes_on_the_results": {"notes": ["By Löwdin's projections, S's p orbital along the axis of Vzz holds 1.59 electrons, and the two across it 1.54 each on average. These counts move charge from anions to cations, so they compare only between sites with like neighbours, and to about 0.03 electron. In our tests an imbalance of under 0.2 electron followed the gradient poorly.", "At Y1, Y2, Te1 and Te2, a coarser mesh of k-points may change the gradient by up to a quarter, or by 0.04 × 10²¹ V/m² where it is small."]}, "run_times": {"this_property": ["r²SCAN+rVV10 single point with electric field gradients, 2 runs (8 atoms): 8 s (1,024 k-points) and 11 s (2,000 k-points) on 16 vCPUs (AMD EPYC).", "r²SCAN+rVV10 single point (8 atoms, 432 k-points): 15 s on 4 vCPUs (AMD EPYC).", "Together these used 6.1 vCPU-minutes."]}}